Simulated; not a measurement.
{"material": "amorphous SiO₂/largely crystalline HfO₂ with an oxide layer of 75% Na and 25% Ga", "family": "dipole layers between amorphous silica and largely crystalline hafnia", "design": {"dopant": "Ga", "codopant": "Na", "share": 75}, "added_cations_1e14_per_cm2": {"Ga": 1.81, "Na": 5.44}, "method": "Learned potentials made this structure. NEP89 quenched the two films, and PET-MAD relaxed them, and then, with every mass set to 25 u, melted the middle of the stack at 5000 K, held it at 3200 K for 4.5 ps, cooled it to 1400 K in 9 ps and then to 100 K, and relaxed it. r²SCAN at 500 eV (PAW, Γ point, dipole correction) then relaxed it for up to 12 steps, towards 0.12 eV/Å. Atoms tagged 0 stayed where the potentials put them, and those tagged 2 moved as one body. The undoped stacks' and crystalline oxides' values were calculated beforehand in the DFT code, with the same PAW files. A threshold shift is the vacuum step of a blank, which is the same stack with a layer of HfO₂, less this stack's.", "check_against_measurements": "This method missed its check: for six elements, differences between mean shifts were 0.32 V off, where 0.25 was allowed and predicting no change gives 0.44. That supports a large change's direction, and not its size. The other quantities are unchecked. No measured shift was compared for Ga. No measured shift was compared for Na.", "limits": "There is no silicon channel, gate metal or fixed charge, and the layer was put at the interface by hand. The potentials have no explicit long-range electrostatics. PET-MAD's energies favour large dipoles more than r²SCAN's do, so it probably exaggerates differences between layers. The slab's free faces can set its gap. The melt's height is fixed by an assumed volume for each oxide, which the added thickness mostly repeats.", "note": "This is one small glass. Its step scatters from glass to glass by 0.6 to 1.2 V, depending on the layer, so only the mean of many is a prediction. A state's shares are as the DFT code divides it among the atoms, and another division would give other shares.", "zero_of_the_shifts": "The blank only adds HfO₂ to HfO₂, which should shift nothing, yet its vacuum step lies 0.26 ± 0.05 V from that of the stack with no layer, for an unknown cause. So the zero of these shifts is unsure by about that much, and those from the blank were mostly more negative than the measured ones.", "threshold_shift_of_all_cells_V": {"mean": -1.174, "standard_error": 0.081, "cells": 125, "mean_from_the_stack_with_no_layer": -0.91}, "r2SCAN": {"vacuum_step_hafnia_less_silica_eV": -1.101, "slab_gap_eV": 3.415, "highest_filled_state_shares": {"Si": 0.05, "O": 0.94, "Hf": 0.0, "Na": 0.01, "Ga": 0.0}, "lowest_empty_state_shares": {"Si": 0.07, "O": 0.57, "Hf": 0.18, "Na": 0.08, "Ga": 0.1}, "threshold_shift_V": -0.318, "largest_force_left_eV_per_angstrom": 0.088, "dopants": {"Ga": {"effective_coordination_number": 4.26, "oxygen_bond_angstrom": 1.886, "share_of_its_oxygens_on_Si": 0.38, "share_of_its_oxygens_on_Hf": 0.62}, "Na": {"effective_coordination_number": 3.65, "oxygen_bond_angstrom": 2.343, "share_of_its_oxygens_on_Si": 0.58, "share_of_its_oxygens_on_Hf": 0.53}}, "Si_O_Si_bridges": 44, "oxygens_on_one_Si": 8, "O_O_bonds": 0}, "structure_from_the_learned_potentials": {"cell_angstrom": [10.5, 10.5, 28.0], "elements": "Si O O Si Si Si Si O O Si Si O Si O O O O O O Si O O Si O O O O Si O Si O Si O O O O O O Si O O O Si O Si O Si Si O Si O Si Si O O Si O O O O O O O Si O Si O O O O O O O O O Hf Hf Hf O O O Hf O Hf O Hf O Hf Hf Hf O O O Hf O O Hf Hf O O Hf Hf O O O Hf O O Hf O O Hf O O O O O Hf Hf O O Hf O O Hf O O Hf Hf O O O O O O O O O O O Hf O O O Na O Ga O O Ga Na O Na O Na O Na Na", "tags": "00011000001101010111011001100101111101110100111110001101111001001010101012121222221222212211211211212121112211121121212211221222211121121121112211111111111111", "positions_angstrom": [[0.76, 0.581, 5.796], [4.452, 4.374, 7.962], [8.65, 3.185, 6.685], [3.571, 3.565, 12.088], [0.941, 5.024, 12.946], [4.683, 7.5, 6.495], [5.706, 1.906, 5.888], [0.191, 9.733, 6.503], [2.17, 0.05, 5.143], [8.631, 1.666, 6.096], [6.175, 6.851, 10.426], [4.726, 6.468, 9.919], [9.533, 9.768, 7.645], [0.752, 8.452, 15.284], [4.379, 6.017, 5.883], [9.015, 2.399, 14.54], [1.183, 1.844, 6.721], [1.657, 0.084, 11.369], [10.158, 4.061, 12.781], [8.186, 0.654, 12.192], [5.341, 3.475, 5.624], [5.555, 10.078, 9.247], [6.186, 5.099, 13.043], [3.704, 10.429, 7.398], [3.813, 7.754, 7.851], [4.312, 10.132, 11.512], [1.048, 5.976, 11.624], [9.352, 4.511, 7.289], [2.787, 3.875, 5.985], [1.616, 7.379, 14.468], [4.206, 8.718, 5.505], [8.792, 3.316, 13.259], [10.324, 10.074, 9.106], [3.364, 1.983, 12.206], [7.987, 0.032, 13.669], [6.889, 0.348, 11.286], [7.197, 1.58, 5.346], [6.226, 8.328, 11.135], [3.575, 3.456, 9.028], [7.557, 4.344, 13.508], [8.646, 0.603, 7.338], [3.549, 4.036, 10.557], [1.56, 3.396, 6.932], [2.054, 3.38, 8.478], [3.328, 6.942, 9.179], [2.351, 4.205, 12.982], [1.549, 7.535, 11.464], [3.078, 0.379, 12.228], [2.704, 7.892, 10.412], [7.62, 7.162, 7.644], [9.89, 1.242, 5.103], [4.726, 0.668, 8.429], [5.725, 9.822, 10.837], [3.113, 10.48, 13.794], [8.622, 8.436, 7.641], [0.257, 9.953, 10.687], [7.221, 6.845, 9.196], [4.017, 1.866, 9.308], [4.952, 4.027, 12.831], [9.582, 4.357, 8.885], [0.354, 4.46, 6.654], [0.231, 8.381, 11.053], [4.675, 0.869, 5.169], [4.265, 4.461, 6.338], [9.557, 0.153, 11.516], [3.661, 10.243, 5.773], [2.286, 5.883, 8.794], [8.454, 5.859, 7.06], [1.985, 7.944, 12.974], [5.608, 1.663, 7.505], [8.311, 2.294, 12.056], [6.298, 7.531, 6.757], [2.684, 5.438, 17.905], [6.503, 1.623, 22.895], [7.771, 7.402, 16.844], [5.065, 1.622, 21.369], [5.862, 1.669, 17.63], [10.32, 5.118, 21.365], [6.177, 10.371, 21.082], [8.948, 5.116, 22.833], [3.651, 6.878, 20.89], [10.315, 1.622, 21.366], [1.75, 3.205, 18.377], [5.062, 8.623, 21.375], [3.649, 10.375, 20.887], [7.65, 10.37, 22.467], [8.909, 3.362, 20.882], [3.831, 6.84, 18.756], [7.653, 6.87, 22.467], [7.653, 3.367, 22.465], [1.7, 1.958, 15.73], [0.751, 5.966, 14.249], [3.691, 8.627, 22.847], [0.738, 4.993, 17.676], [5.587, 1.208, 15.337], [8.903, 6.872, 20.882], [3.465, 10.12, 18.711], [8.785, 10.421, 18.729], [1.251, 8.622, 22.894], [7.46, 2.682, 16.78], [2.4, 6.872, 22.472], [8.548, 3.302, 18.676], [6.186, 3.37, 21.074], [7.327, 1.609, 19.05], [7.502, 10.415, 16.938], [3.634, 3.589, 18.76], [0.936, 3.37, 21.074], [6.508, 5.118, 22.895], [0.75, 1.757, 17.338], [1.692, 0.346, 18.458], [5.054, 6.977, 17.111], [2.402, 3.37, 22.468], [6.567, 5.838, 11.65], [2.392, 8.278, 18.677], [0.929, 6.872, 21.081], [4.94, 8.566, 19.21], [0.927, 10.373, 21.081], [8.798, 6.957, 18.58], [2.398, 10.373, 22.471], [8.943, 8.622, 22.837], [7.81, 5.153, 18.528], [6.303, 8.648, 17.476], [3.693, 1.622, 22.843], [3.658, 3.368, 20.886], [7.606, 1.179, 15.356], [6.178, 6.873, 21.084], [1.256, 5.119, 22.894], [10.314, 8.623, 21.367], [5.069, 5.119, 21.37], [0.045, 6.881, 17.362], [4.737, 3.272, 17.15], [10.094, 10.486, 16.994], [8.899, 10.373, 20.88], [4.833, 5.136, 19.32], [4.453, 1.644, 19.187], [6.503, 8.621, 22.897], [10.118, 8.782, 19.079], [5.018, 10.351, 17.427], [1.25, 1.625, 22.896], [7.595, 8.695, 19.012], [0.953, 8.908, 17.326], [10.217, 5.137, 19.291], [3.697, 5.121, 22.839], [8.943, 1.617, 22.84], [0.859, 4.768, 9.796], [5.832, 6.066, 14.294], [4.709, 7.162, 15.264], [2.962, 6.863, 15.167], [9.978, 3.488, 17.173], [4.196, 10.22, 15.355], [8.534, 2.567, 9.536], [9.9, 1.651, 19.178], [7.768, 8.155, 14.585], [2.836, 9.669, 16.534], [6.523, 5.055, 16.674], [5.484, 8.833, 15.238], [0.981, 0.166, 14.558], [3.6, 2.899, 15.11]]}, "structure_after_r2SCAN": {"cell_angstrom": [10.5, 10.5, 28.0], "elements": "Si O O Si Si Si Si O O Si Si O Si O O O O O O Si O O Si O O O O Si O Si O Si O O O O O O Si O O O Si O Si O Si Si O Si O Si Si O O Si O O O O O O O Si O Si O O O O O O O O O Hf Hf Hf O O O Hf O Hf O Hf O Hf Hf Hf O O O Hf O O Hf Hf O O Hf Hf O O O Hf O O Hf O O Hf O O O O O Hf Hf O O Hf O O Hf O O Hf Hf O O O O O O O O O O O Hf O O O Na O Ga O O Ga Na O Na O Na O Na Na", "tags": "00011000001101010111011001100101111101110100111110001101111001001010101012121222221222212211211211212121112211121121212211221222211121121121112211111111111111", "positions_angstrom": [[0.76, 0.581, 5.796], [4.452, 4.374, 7.962], [8.65, 3.185, 6.685], [3.524, 3.666, 12.054], [0.852, 5.145, 12.858], [4.683, 7.5, 6.495], [5.706, 1.906, 5.888], [0.191, 9.733, 6.503], [2.17, 0.05, 5.143], [8.631, 1.666, 6.096], [6.145, 6.912, 10.425], [4.664, 6.572, 9.979], [9.533, 9.768, 7.645], [0.625, 8.615, 15.078], [4.379, 6.017, 5.883], [8.988, 2.468, 14.422], [1.183, 1.844, 6.721], [1.723, 0.187, 11.209], [10.063, 4.194, 12.683], [8.198, 0.791, 12.098], [5.341, 3.475, 5.624], [5.529, 10.044, 9.215], [6.125, 5.202, 13.02], [3.704, 10.429, 7.398], [3.813, 7.754, 7.851], [4.412, 10.277, 11.534], [0.936, 6.091, 11.533], [9.352, 4.511, 7.289], [2.787, 3.875, 5.985], [1.532, 7.512, 14.36], [4.206, 8.718, 5.505], [8.722, 3.433, 13.187], [10.301, 10.117, 9.089], [3.347, 2.086, 12.187], [7.884, 0.164, 13.548], [7.015, 0.39, 11.074], [7.197, 1.58, 5.346], [6.242, 8.382, 11.149], [3.574, 3.459, 9.02], [7.47, 4.424, 13.513], [8.646, 0.603, 7.338], [3.566, 4.09, 10.516], [1.56, 3.396, 6.932], [2.054, 3.38, 8.478], [3.283, 6.974, 9.168], [2.256, 4.313, 12.869], [1.47, 7.633, 11.39], [3.086, 0.48, 12.14], [2.583, 7.989, 10.294], [7.62, 7.162, 7.644], [9.89, 1.242, 5.103], [4.726, 0.668, 8.429], [5.777, 9.88, 10.805], [2.974, 10.55, 13.68], [8.622, 8.436, 7.641], [0.267, 10.089, 10.657], [7.179, 6.863, 9.186], [4.03, 1.874, 9.313], [4.872, 4.152, 12.832], [9.582, 4.357, 8.885], [0.354, 4.46, 6.654], [0.158, 8.538, 11.102], [4.675, 0.869, 5.169], [4.265, 4.461, 6.338], [9.661, 0.388, 11.539], [3.661, 10.243, 5.773], [2.277, 5.878, 8.79], [8.454, 5.859, 7.06], [2.005, 7.994, 12.872], [5.608, 1.663, 7.505], [8.198, 2.439, 11.974], [6.298, 7.531, 6.757], [2.444, 5.701, 17.746], [6.269, 1.902, 22.67], [7.579, 7.67, 16.656], [4.831, 1.901, 21.144], [5.661, 1.93, 17.417], [10.086, 5.396, 21.14], [5.943, 10.65, 20.857], [8.714, 5.395, 22.608], [3.417, 7.156, 20.665], [10.081, 1.9, 21.141], [1.549, 3.445, 18.073], [4.828, 8.902, 21.15], [3.415, 10.654, 20.662], [7.416, 10.649, 22.242], [8.675, 3.641, 20.657], [3.595, 7.112, 18.551], [7.419, 7.149, 22.242], [7.419, 3.646, 22.24], [1.552, 2.113, 15.474], [0.67, 6.084, 14.164], [3.458, 8.906, 22.622], [0.522, 5.248, 17.439], [5.441, 1.424, 15.138], [8.669, 7.151, 20.658], [3.228, 10.39, 18.494], [8.582, 10.682, 18.527], [1.017, 8.901, 22.669], [7.288, 2.914, 16.561], [2.166, 7.151, 22.247], [8.355, 3.568, 18.451], [5.952, 3.649, 20.849], [7.11, 1.894, 18.851], [7.276, 10.662, 16.792], [3.414, 3.858, 18.534], [0.702, 3.648, 20.849], [6.274, 5.397, 22.67], [0.525, 2.008, 17.041], [1.46, 0.602, 18.183], [4.89, 7.202, 16.96], [2.168, 3.648, 22.243], [6.547, 5.866, 11.606], [2.148, 8.549, 18.521], [0.695, 7.15, 20.856], [4.712, 8.844, 18.991], [0.693, 10.652, 20.856], [8.591, 7.215, 18.373], [2.164, 10.652, 22.246], [8.71, 8.901, 22.613], [7.6, 5.41, 18.337], [6.097, 8.897, 17.303], [3.459, 1.901, 22.618], [3.424, 3.647, 20.661], [7.452, 1.366, 15.2], [5.944, 7.152, 20.859], [1.022, 5.398, 22.669], [10.08, 8.901, 21.142], [4.835, 5.398, 21.146], [-0.168, 7.147, 17.172], [4.542, 3.536, 16.935], [9.862, 10.727, 16.73], [8.665, 10.651, 20.655], [4.6, 5.407, 19.103], [4.236, 1.913, 18.964], [6.27, 8.9, 22.672], [9.901, 9.061, 18.868], [4.79, 10.618, 17.2], [1.017, 1.904, 22.671], [7.381, 8.95, 18.834], [0.749, 9.156, 17.119], [10.005, 5.372, 19.059], [3.463, 5.4, 22.614], [8.709, 1.896, 22.615], [0.86, 4.741, 9.802], [5.754, 6.245, 14.196], [4.591, 7.354, 15.114], [2.85, 6.996, 15.106], [9.771, 3.753, 16.917], [4.042, 10.4, 15.227], [8.24, 2.752, 9.503], [9.694, 1.918, 18.935], [7.624, 8.333, 14.415], [2.661, 9.814, 16.374], [6.294, 5.27, 16.519], [5.345, 9.03, 15.075], [0.774, 0.355, 14.294], [3.485, 3.041, 14.937]]}, "run_times": ["melt and quench of 2 cells with the learned potential PET-MAD, 64 runs (158 atoms): 2,685 to 6,241 s each on 4 vCPUs (AMD EPYC, Intel Xeon).", "r²SCAN relaxation, 125 runs (158 atoms): 138 to 780 s each on 16 vCPUs (AMD EPYC, Intel Xeon).", "HSE06 single point, 4 runs (158 atoms): 514 to 1,085 s each on 16 vCPUs (AMD EPYC, Intel Xeon)."]}